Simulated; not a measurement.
{"formula": "Co2Ti3Sb(PO4)6", "space_group": "P1", "property": "orbital make-up of the electronic states", "method": {"name": "r²SCAN+U (U = 2.3 eV on Co and 1.4 eV on Ti), with Löwdin's projections of the states", "program": "our DFT code", "known_error": "In our tests on eleven compounds of Cr to Ni, VASP's U, which acts on other orbitals than our DFT code's, gave the d states 1 to 9 points more of the valence edge, in one made the lowest empty state another band's, and moved the d states' centre up by up to 0.4 eV and the anion's p down by up to 0.6 in the five where those were compared, while another choice of orbitals often changes a share by 10 to 60% of itself."}, "notes": ["Our DFT code projects the states on free atoms' orbitals, made orthogonal by Löwdin's method, and our own script averages over energy, so counts and shares are approximate.", "A shell's centre is the mean energy of the middle 80% of its filled states, over all its element's atoms, and its marks are the means around their 10% and 90% points. Its count includes its share of the bonds, so a formally empty shell has one too.", "What a shell has below the lowest energy that is counted, as in the 2s bands of N, O and F, is left out, so its count can be short.", "Energies are from the valence-band top, and states are counted down to −12 eV, or −17 for Sb 5s. A shell may have gaps between its marks, so its centre is a mean and needn't be a level. Weight in a distant band can pull a mark far out, and the centre too.", "The U lowers the filled states of the shell that it acts on and raises the empty ones, so these figures depend on its size.", "The shares of the highest filled and the lowest empty state are means over any states that are degenerate with them. Those within 0.3 eV can differ, since a flatter band nearby can outweigh that state.", "The rest of the states lies in shells that aren't named, such as most elements' outer s, or in no orbital, as between the atoms. Most metals' empty p shells aren't projected on, so their neighbours' counts and shares take in part of that weight.", "These states are calculated without spin–orbit coupling, which would split Sb 5p.", "The remaining notes are on the crystal's structure and ground state.", "In our tests on oxides, the gap in r²SCAN with a U missed measured ones by 0.5 eV on average, and was about as often too wide as too narrow.", "r²SCAN+U can choose the wrong magnetic order, or give one to a crystal that really has none.", "With a U, an order of the d orbitals can distort a crystal far more than it really does."], "caution": "The crystal's structure or ground state is in some doubt; see the notes after the results.", "values": {"filled_shells": {"Co 3d": {"electrons_per_atom": 7.1, "centre_eV": -4.83, "lower_mark_eV": -7.4, "upper_mark_eV": -2.8}, "Ti 3d": {"electrons_per_atom": 1.9, "centre_eV": -5.61, "lower_mark_eV": -9.4, "upper_mark_eV": -0.6}, "Sb 5s": {"electrons_per_atom": 1.8, "centre_eV": -6.96, "lower_mark_eV": -11.9, "upper_mark_eV": -1.2}, "Sb 5p": {"electrons_per_atom": 1.3, "centre_eV": -6.61, "lower_mark_eV": -9.6, "upper_mark_eV": -3.2}, "P 3p": {"electrons_per_atom": 1.0, "centre_eV": -7.56, "lower_mark_eV": -8.9, "upper_mark_eV": -4.8}, "O 2p": {"electrons_per_atom": 5.0, "centre_eV": -5.35, "lower_mark_eV": -9.0, "upper_mark_eV": -2.9}}, "shares_within_0.3_eV_of_the_valence_band_top_percent": {"Ti 3d": 80, "O 2p": 15, "P 3p": 1, "Co 3d": 1, "the rest": 3}, "shares_within_0.3_eV_of_the_conduction_band_bottom_percent": {"Ti 3d": 82, "O 2p": 11, "P 3p": 2, "Co 3d": 1, "the rest": 4}, "shares_of_the_highest_filled_state_percent": {"Ti 3d": 79, "O 2p": 16, "P 3p": 1, "Co 3d": 1, "the rest": 3}, "shares_of_the_lowest_empty_state_percent": {"Ti 3d": 86, "O 2p": 7, "P 3p": 1, "the rest": 5}, "other_spins_edge_below_the_valence_band_top_eV": 1.14, "other_spins_edge_above_the_conduction_band_bottom_eV": 0.0, "top_and_bottom_have_opposite_spins": true}, "structure": {"cell": {"a": 8.418, "b": 8.433, "c": 8.46, "alpha": 62.15, "beta": 62.14, "gamma": 62.23}, "sites": [["Co", "1a", 0, 0, 0], ["Co", "1a", 0.4906, 0.5005, 0.5012], ["Ti", "1a", 0.3466, 0.3483, 0.3509], ["Ti", "1a", 0.6453, 0.6472, 0.6414], ["Ti", "1a", 0.8555, 0.8538, 0.856], ["Sb", "1a", 0.157, 0.1559, 0.1474], ["P", "1a", 0.047, 0.749, 0.4529], ["P", "1a", 0.2465, 0.5568, 0.9254], ["P", "1a", 0.4575, 0.049, 0.7431], ["P", "1a", 0.5564, 0.928, 0.2441], ["P", "1a", 0.7441, 0.4556, 0.0452], ["P", "1a", 0.9298, 0.2464, 0.5594], ["O", "1a", 0.0526, 0.9109, 0.2614], ["O", "1a", 0.0877, 0.7511, 0.9327], ["O", "1a", 0.0988, 0.3118, 0.4914], ["O", "1a", 0.1801, 0.4288, 0.9084], ["O", "1a", 0.2382, 0.5915, 0.437], ["O", "1a", 0.2652, 0.0531, 0.9037], ["O", "1a", 0.311, 0.4772, 0.0944], ["O", "1a", 0.4057, 0.598, 0.7342], ["O", "1a", 0.4223, 0.9189, 0.1789], ["O", "1a", 0.4408, 0.2406, 0.5862], ["O", "1a", 0.4847, 0.0965, 0.3074], ["O", "1a", 0.5111, 0.8892, 0.6707], ["O", "1a", 0.5845, 0.4364, 0.2346], ["O", "1a", 0.5923, 0.7357, 0.4034], ["O", "1a", 0.6198, 0.0044, 0.8099], ["O", "1a", 0.6762, 0.512, 0.8814], ["O", "1a", 0.7377, 0.4053, 0.5941], ["O", "1a", 0.7514, 0.9307, 0.0862], ["O", "1a", 0.8082, 0.6185, 0.0052], ["O", "1a", 0.887, 0.6785, 0.5012], ["O", "1a", 0.9059, 0.2643, 0.0493], ["O", "1a", 0.9277, 0.1804, 0.4231], ["O", "1a", 0.9333, 0.0874, 0.7527], ["O", "1a", 0.9995, 0.8119, 0.6186]], "relaxed_in": "r²SCAN+U (U = 2.3 eV on Co and 1.4 eV on Ti)", "starting_structure": "a calculated one from the Alexandria database"}, "ground_state": {"method": "r²SCAN+U", "program": "our DFT code", "energy_above_hull_meV_per_atom": 58, "magnetic_order": "ferrimagnetic", "kind_of_order_is_decided_in_this_method": false}, "notes_on_the_results": {"notes": ["The remaining notes are on the crystal's structure and ground state.", "The crystal's relaxation began in space group R3 with 36 atoms in the primitive cell, and didn't keep that symmetry.", "The magnetic order is undecided, since the lowest states are too close to rank with confidence.", "The electrons with a U may settle in several states, and this is the lowest that a search found in this cell."]}, "run_times": {"this_property": ["Our DFT code, r²SCAN+U single point with density of states (36 atoms, 4×4×4 k-mesh, 8×8×8 k-mesh for the density of states, spin-polarised): 17 min on 16 vCPUs (Intel Xeon)."]}}